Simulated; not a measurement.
{"step": "(CH3)2NNH2* → N(CH3)2* + NH2*", "covered_by": "hfac*, 2 in the cell, or 1.3 a nm²", "abbreviations": {"hfac": "hexafluoroacetylacetonate, C5HO2F6"}, "face": "Ru(0001)", "about": "Part of a network of reactions for the thermal atomic layer deposition of Ru on itself. The slab was cut from the crystal at rev-vdW-DF2's lattice (a = 2.711, c = 4.276 Å), and is 6.4 Å thick, with its lowest 50% of atoms held. In rev-vdW-DF2's tests of this slab with Cl, CO and an adatom, a finer k-mesh than the energies' moved an energy of adsorption by up to 0.01 eV (0.5%), a wider cell (where the site was the same) by 0.01 eV (0.6%), and more held layers by 0.07 eV (3.3%), where the percentages are of those energies' mean size.", "method": "Plane-wave PAW DFT in our DFT code. rev-vdW-DF2 made the structures and vibrations, from starts that learned potentials proposed, and r²SCAN+rVV10, optB88-vdW and RPBE are single points on those structures. optB88-vdW is close kin to rev-vdW-DF2, so their agreement shows little. RPBE has no dispersion, so it binds large fragments too weakly, to the slab and to each other. A star marks what is adsorbed. Energies are electronic, with no zero-point energy unless they say so. PET-MAD ran with D3 dispersion. The slab is Ru100, with its lowest 50 atoms held, in a cell of 1.59 nm² by 25 Å, with a dipole correction. Its k-mesh is 2×2 shifted for structures and 3×3 shifted for energies, which are extrapolated from a Gaussian smearing of 0.2 eV. Each energy had a search for lower electronic states. rev-vdW-DF2's also tested for a magnet, and the other methods have spin only where it found one. In a bond or a structure the slab's atoms are marked (s) and the layer's (l), and z is from the slab's highest atom under the layer alone. Atoms count as bonded within 1.22 times the sum of their covalent radii plus 0.1 Å, and hollows of different stacking aren't told apart. Wavenumbers are with the slab held still, so by the reduced mass the stretch of a bond to one of its atoms is too low, by up to about half where that atom is much the lighter. The layer is held still too, so the stretch of a heavy atom's bond to one of its light atoms can be several times too low. The layer's copies are spectators, and whatever the equation names is added to them. Every structure has that same count, which stay whole on the slab but are arranged anew, and its energy is taken against the layer alone, as its own search arranged it, which needn't be the lowest way. What is added can squeeze the spectators into the rest of a small cell, which can cost more than on a wide face at this coverage. Only a metal atom that is added, bare or in a complex, may bond to spectators, and not if one of its ligands is their like. Any other bond to one counts as another species, and so as another step. Whether such a layer would form, or last at a process's temperature, isn't tested here. Each reactant and product is at its lowest found, in a cell of its own with the whole layer.", "the_layer_alone_in_rev-vdW-DF2": {"copies_by_their_bonds": {"C to 1 Ru (×2); C to 2 Ru; O to 2 Ru (×2)": 2}}, "search": "The learned potential PET-MAD began 18 scans and 40 guesses with the bonds half made, tried tops in 64 further arrangements of the spectators, and refined the lowest. DFT tried 3 of its lowest paths, and a lower one may exist. Moves between sites, of the spectators too, are taken to be faster than the step.", "known_errors": ["Against 15 barriers of small molecules on Ru, Rh, Ir and NiAl, derived from measurements (three are those of functionals that match molecular beams, one of them RPBE), the mean absolute error was 0.41 eV (46% of the mean size) in rev-vdW-DF2, 0.50 (55%) in r²SCAN+rVV10, 0.35 (39%) in optB88-vdW and 0.16 (18%) in RPBE. On average rev-vdW-DF2 put the 7 from the gas 0.56 eV (77%) too low, the 5 splittings on the surface 0.29 eV (31%) too low and the 3 recombinations 0.28 eV (22%) too high. In rev-vdW-DF2, 29 differences between them of over 0.2 eV (0.87 on average) were 58% off, and 86% had the right sign. So rev-vdW-DF2 missed our pass mark (0.2 eV and 25%, with differences under 50% off and 85% right in sign). RPBE met it. Trends between faces are barely tested. No measured case had a halogen, a precursor or a large ligand, or was on Mo or a silicide.", "That check is of clean faces. Among spectators only two values were checked, water's binding among O on Ru and CO's barrier to burning among O on Rh (with 0.44 of a layer, against the measured 0.5), and the mean absolute error was 0.18 eV (20% of the mean size) in rev-vdW-DF2, 0.33 (37%) in r²SCAN+rVV10, 0.18 (21%) in optB88-vdW and 0.27 (30%) in RPBE. These are too few for a pass.", "A lower arrangement may exist. A fragment that is no step's reactant has seldom had such a start.", "Of 161 random states and tops on covered faces, a search twice as long from another seed found one lower by over 0.1 eV for 29 (18%), by 1.12 eV at most, and only a higher one for 25. It found one for 1 of the 2 that had none.", "In 14 random cases with no spin in the narrower cells, VASP's r²SCAN+rVV10 gave the saddles' heights over their two ends within 0.008 eV of this program's on average (1.0% of their mean size), and 0.04 eV at worst."], "outcome": "The top is a saddle that was converged on DFT's forces, with a negative curvature along its mode. DFT relaxations from its two sides gave the structures before and after it. Those could stop at 0.05 eV/Å, so either may be a shelf and no true minimum.", "top_above_the_reactants_eV": {"covered": {"rev-vdW-DF2": 0.56, "r²SCAN+rVV10": 0.68, "optB88-vdW": 0.48, "RPBE": 0.52, "range": "0.20 eV, 36% of their mean size (0.20 eV without RPBE)"}, "clean": {"rev-vdW-DF2": 0.34, "r²SCAN+rVV10": 0.44, "optB88-vdW": 0.3, "RPBE": 0.34}}, "top_above_the_free_molecule_eV": {"covered": {"rev-vdW-DF2": -1.91, "r²SCAN+rVV10": -2.04, "optB88-vdW": -2.04, "RPBE": -0.41, "range": "1.63 eV, 102% of their mean size (0.13 eV without RPBE)", "signs": "agree"}, "clean": {"rev-vdW-DF2": -1.47, "r²SCAN+rVV10": -1.63, "optB88-vdW": -1.51, "RPBE": -0.15}}, "rise_of_the_top_from_the_clean_face_eV": {"rev-vdW-DF2": -0.44, "r²SCAN+rVV10": -0.41, "optB88-vdW": -0.54, "RPBE": -0.26, "range": "0.28 eV, 68% of their mean size (0.13 eV without RPBE)", "signs": "agree"}, "rates": {"about": "By transition-state theory, at kT/h over the highest in free energy of the top and the two sides, with no tunnelling, diffusion or count of equivalent paths. Where two fragments meet, a constant is per site, and is to be multiplied by both coverages. The adsorbate's atoms vibrate harmonically on a rigid slab, with imaginary modes and those under 50 cm⁻¹ raised to that, which understates the entropy of what is loosely bound. They leave out the layer's own vibrations and the entropy of its arrangements. The products apart have no energy here, so no rise to them is counted.", "°C": [200, 300, 400], "forward": {"rev-vdW-DF2_zero_point_change_to_the_top_eV": -0.12, "rev-vdW-DF2_prefactor_over_the_top_at_300_°C_per_s": "1.3e+13", "log10_rate_constant_per_s": {"rev-vdW-DF2": [8.3, 9.2, 9.9], "r²SCAN+rVV10": [7.0, 8.1, 8.9], "optB88-vdW": [9.2, 9.9, 10.5], "RPBE": [8.7, 9.5, 10.2], "range": [2.2, 1.8, 1.6], "range_without_RPBE": [2.2, 1.8, 1.6]}}, "from_the_gas": {"about": "Of an ideal gas that is trapped at every collision, and then either leaves or takes this step, on 15 sites a nm². It assumes a free way to where the path begins, which may be a ready hole in the layer, so the real chance may be orders of magnitude lower.", "collisions_per_site_and_s_at_10_Pa": [10000.0, 9500.0, 8700.0], "log10_chance_per_collision_if_the_way_in_is_free": {"rev-vdW-DF2": [0.0, 0.0, 0.0], "r²SCAN+rVV10": [0.0, 0.0, 0.0], "optB88-vdW": [0.0, 0.0, 0.0], "RPBE": [-1.0, -1.6, -2.0], "range": [1.0, 1.6, 2.0], "range_without_RPBE": [0.0, 0.0, 0.0]}}}, "in_rev-vdW-DF2": {"apart": {"(CH3)2NNH2*": "N to 1 Ru (×2)", "NH2*": "N to 2 Ru"}, "along_the_path": {"before": {"eV_against_the_top_on_the_structures_mesh": -0.49, "parting_N5–N10_Å": 1.49, "bonded": "N to 1 Ru (×2)"}, "top": {"eV_against_the_top_on_the_structures_mesh": 0.0, "parting_N5–N10_Å": 2.01, "bonded": "N to 1 Ru (×2)"}, "after": {"eV_against_the_top_on_the_structures_mesh": -1.23, "parting_N5–N10_Å": 4.09, "bonded": "N to 1 Ru; N to 2 Ru"}}, "at_the_top": {"bonds_to_the_slab_Å": {"N5–Ru(s)": [2.08], "N10–Ru(s)": [2.0]}, "own_bonds_Å": {"C1–N5": 1.46, "N5–C6": 1.47}, "bader_charge_e": -0.01, "bader_charges_e": {"C1": 0.31, "N5": -0.78, "C6": 0.3, "N10": -0.84}, "work_function_eV": {"the_layer_alone": 5.59, "with_it": 5.05}, "wavenumbers_cm-1": "309i 93 140 157 218 226 251 300 325 354 485 512 667 802 866 878 985 1045 1083 1128 1176 1366 1373 1390 1410 1419 1426 1444 2811 2904 2918 2958 2962 3039 3248 3378", "to_the_nearest_spectators_Å": ["H12–O(l) 1.95", "H11–O(l) 2.29"], "structure_Å": "C1 0.00 0.00 2.75; H2 -0.26 0.35 3.76; H3 0.43 0.85 2.18; H4 0.78 -0.77 2.82; N5 -1.17 -0.55 2.06; C6 -1.92 -1.43 2.96; H7 -2.86 -1.75 2.49; H8 -1.32 -2.33 3.17; H9 -2.14 -0.92 3.92; N10 -2.27 1.13 1.91; H11 -1.73 1.82 2.45; H12 -3.12 0.82 2.40; Ru(s) -1.11 -1.00 0.04; Ru(s) -2.43 1.32 -0.07; O(l) -4.72 -0.03 1.67; O(l) -0.89 3.87 1.90"}}, "notes": ["Some of the clean face's values are from a cell of another width."], "doubts": ["The barrier to getting through the layer from the gas has no estimate here, and may be what limits this step."], "run_times": ["a search for a fragment's layers with the learned potential PET-MAD (212 atoms): 6,185 s on 16 vCPUs (AMD EPYC).", "anneals by molecular dynamics, and relaxations with a learned potential, and not DFT (128 atoms): 89 s on one shared H100.", "relaxations with a learned potential, and not DFT (128 atoms): 2 s on one shared H100.", "rev-vdW-DF2 relaxation of a slab in our DFT code, 4 runs (128 atoms): 179 to 399 s each on 16 vCPUs (AMD EPYC, Intel Xeon).", "a run of our DFT code that needed more memory (128 atoms): 363 s on 16 vCPUs (AMD EPYC).", "rev-vdW-DF2 single point on a slab in our DFT code, with a search for lower electronic states (128 atoms): 447 s on 32 vCPUs (AMD EPYC).", "a search for a fragment's poses with the learned potential PET-MAD (112 atoms): 613 s on 16 vCPUs (AMD EPYC).", "a search for a step's saddles with the learned potential PET-MAD, 2 runs (112 to 140 atoms): 1,405 to 1,625 s each on 16 vCPUs (AMD EPYC).", "a search for a fragment's poses among spectators with the learned potential PET-MAD (140 atoms): 639 s on 16 vCPUs (Intel Xeon).", "rev-vdW-DF2 search for a saddle and its ends in our DFT code, with the learned potential PET-MAD choosing the steps (140 atoms): 8,555 s on 16 vCPUs (Intel Xeon).", "rev-vdW-DF2 single point on a slab in our DFT code, with a search for lower electronic states, 3 runs (128 to 140 atoms): 69 to 1,467 s each on 16 vCPUs (AMD EPYC, Intel Xeon).", "r²SCAN+rVV10 single point on a slab in our DFT code, with a search for lower electronic states, 2 runs (128 to 140 atoms): 574 to 815 s each on 16 vCPUs (Intel Xeon).", "optB88-vdW single point on a slab in our DFT code, with a search for lower electronic states, 2 runs (128 to 140 atoms): 141 to 354 s each on 16 vCPUs (AMD EPYC, Intel Xeon).", "RPBE single point on a slab in our DFT code, with a search for lower electronic states, 2 runs (128 to 140 atoms): 119 to 143 s each on 16 vCPUs (AMD EPYC).", "rev-vdW-DF2 force constants of an adsorbate by finite differences in our DFT code, 2 runs (140 atoms): 1,367 to 1,865 s each on 16 vCPUs (Intel Xeon)."]}